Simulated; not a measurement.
{"formula": "La3Ga3Al2SnO14", "space_group": "P321", "property": "dielectric response", "method": {"name": "r²SCAN perturbation theory, at 0 K", "program": "dft", "known_error": "In our tests against measurements, in r²SCAN, electronic permittivities of main-group and closed-shell compounds were typically 4% too high (65 crystals)."}, "notes": ["The indices and the reflectance, at normal incidence, hold well below the gap and above the vibrations, and the polarisability is by Clausius and Mossotti's relation. A single permittivity is a mean over directions, and the single index and the reflectance follow from the mean electronic permittivity. The principal indices are listed lowest first, and the birefringence is their spread.", "Tensors have x along a and y in the plane of a and b, and a Born tensor is that of the atom at its site's listed position, with a row for each direction of the field. An element's sites are numbered in the structure's order.", "The listed frequencies are harmonic, at Γ and transverse, with each degenerate set given once. Stability away from Γ wasn't calculated.", "The values leave out spin–orbit coupling.", "The remaining notes are on the crystal's structure and ground state.", "The gap in r²SCAN is typically 20 to 30% too narrow, by our tests."], "caution": "Some of these results are doubtful; see the notes after them.", "values": {"static_permittivity": null, "electronic_permittivity": 3.66, "ionic_permittivity": null, "refractive_index": 1.91, "principal_refractive_indices": [1.912, 1.914, 1.914], "birefringence": 0.002, "reflectance_below_the_gap": 0.098, "electronic_polarisability_Å3_per_formula_unit": 33.9, "static_permittivity_tensor": null, "electronic_permittivity_tensor": [[3.66, 0, 0], [0, 3.66, 0], [0, 0, 3.65]], "born_charges_e": [{"site": "La", "mean": 4.11, "tensor": [[4.51, 0, 0], [0, 4.09, -0.07], [0, -0.18, 3.72]]}, {"site": "Ga", "mean": 3.0, "tensor": [[3.0, 0, 0], [0, 2.72, 0.02], [0, -0.01, 3.29]]}, {"site": "Al", "mean": 2.52, "tensor": [[2.4, -0.11, 0], [0.11, 2.4, 0], [0, 0, 2.77]]}, {"site": "Sn", "mean": 3.86, "tensor": [[3.81, 0, 0], [0, 3.81, 0], [0, 0, 3.97]]}, {"site": "O1", "mean": -2.2, "tensor": [[-2.18, 0.06, 0], [-0.06, -2.18, 0], [0, 0, -2.22]]}, {"site": "O2", "mean": -2.17, "tensor": [[-2.05, 0.26, 0.56], [0.23, -2.21, 0.11], [0.52, 0.03, -2.25]]}, {"site": "O3", "mean": -2.14, "tensor": [[-2.29, 0.14, 0.07], [0.07, -2.03, -0.39], [0.09, -0.35, -2.1]]}], "infrared_active_frequencies_cm-1": [9, 85, 99, 104, 111, 134, 142, 158, 182, 195, 205, 233, 235, 251, 284, 297, 307, 312, 318, 386, 394, 451, 492, 505, 517, 548, 576, 622, 629, 690, 732, 749, 795, 806], "permittivity_that_each_adds": null, "other_optical_frequencies_cm-1": [117, 194, 228, 265, 344, 552, 577, 698, 734, 820], "highest_polar_longitudinal_frequency_cm-1": 840}, "structure": {"cell": {"a": 8.248, "c": 5.129}, "sites": [["La", "3e", 0.4299, 0, 0], ["Ga", "3f", 0.7525, 0, 0.5], ["Al", "2d", "1/3", "2/3", 0.4638], ["Sn", "1a", 0, 0, 0], ["O", "2d", "1/3", "2/3", 0.8024], ["O", "6g", 0.0857, 0.2286, 0.7603], ["O", "6g", 0.1529, 0.6877, 0.3126]], "relaxed_in": "r²SCAN", "starting_structure": "a calculated one from the Materials Project"}, "ground_state": {"method": "r²SCAN", "program": "dft", "energy_above_hull_meV_per_atom": 17, "magnetic_order": "none"}, "notes_on_the_results": {"notes": ["The static permittivity is too unsure to count as a result. A polar vibration, at 9 cm⁻¹, is too near zero to tell whether the crystal would distort, since for such a vibration a real frequency under 28 cm⁻¹ can't be told from an imaginary one. As calculated, the static permittivity would be 19.8 in the plane of a and b and 500 along c, with a mean of 180. The polar vibrations' mean frequency, weighted by what each adds and taken over inverse squares, is only roughly 10 cm⁻¹.", "The lowest optical vibration's kinetic energy is 67% O and 25% La, and the highest one's 76% O and 23% Al."]}, "run_times": {"this_property": ["r²SCAN DFPT Γ-point phonons, permittivity and Born charges with their ground state (23 atoms, 36 k-points, further k-points of its own for the field's response): 3.9 min on 4 vCPUs (Intel Xeon Platinum 8488C)."]}}